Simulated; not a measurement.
{"series": "The ions of IrCl₄₋ₙBrₙ, in the gas", "what_changes": "the number of Cl ligands that Br replaces, n", "about": "These values are gathered from the members' own records, and the series may have further members that aren't given here. A pair of members is compared in the methods that have both. The methods disagree on it if two put it in opposite orders, each by more than any stated margin, and it's otherwise too close to tell if one is within that margin. Signs are counted likewise. A percentage is null where the mean size is within the margin. Agreement between methods doesn't show that they're right.", "quantities": [{"quantity": "the vertical ionisation energy, in eV", "methods_and_checks": ["Single points in PySCF, in a triple-zeta basis with diffuse functions (quadruple zeta for CCSD(T)), on ωB97X-D3(BJ) structures, with a shared spin–orbit shift and, unless the value is vertical, zero-point energy. A member may never have been made. The check that follows covers only the members that are marked as within it. On 24 measured vertical ionisation energies of transition metals' compounds (d⁰ and d¹⁰ halides and oxides, metallocenes and two carbonyls), ωB97M-V is off by a mean of 0.22 eV (2.3%), which passes the limit of 5% that was set beforehand, as do its trends."], "members": [{"member": "IrCl4", "ωB97M-V": 11.04, "PBE0-D3(BJ)": 10.59, "r²SCAN-D4": 10.33, "B2GP-PLYP-D3(BJ)": 10.82, "CCSD(T)": 10.84}, {"member": "IrCl3Br", "note": "The doublet of IrCl3Br lies too close to its quartet to be sure of its spin.", "ωB97M-V": 10.36, "PBE0-D3(BJ)": 10.08, "r²SCAN-D4": 9.9, "B2GP-PLYP-D3(BJ)": 10.15, "CCSD(T)": 10.24}, {"member": "IrCl2Br2", "note": "The methods disagree on the spin of IrCl2Br2: the quartet is lower in PBE0-D3(BJ) and r²SCAN-D4, by up to 0.22 eV. The relaxed IrCl2Br2 is taken as the doublet in every method. In ωB97M-V, IrCl2Br2⁺ at the neutral's structure is a mixture of spins (⟨S²⟩ is 0.60, against 0.00 for a pure singlet), and no energy is corrected for that.", "ωB97M-V": 9.48, "PBE0-D3(BJ)": 9.17, "r²SCAN-D4": 8.9, "B2GP-PLYP-D3(BJ)": 9.0, "CCSD(T)": 9.28}, {"member": "IrClBr3", "note": "The methods disagree on the spin of IrClBr3: the quartet is lower in PBE0-D3(BJ) and r²SCAN-D4, by up to 0.16 eV. The relaxed IrClBr3 is taken as the doublet in every method. In ωB97M-V, IrClBr3⁺ at the neutral's structure is a mixture of spins (⟨S²⟩ is 0.53, against 0.00 for a pure singlet), and no energy is corrected for that.", "ωB97M-V": 9.33, "PBE0-D3(BJ)": 9.02, "r²SCAN-D4": 8.76, "B2GP-PLYP-D3(BJ)": 8.83, "CCSD(T)": 9.1}, {"member": "IrBr4", "note": "The methods disagree on the spin of IrBr4: the quartet is lower in r²SCAN-D4, by up to 0.08 eV. The relaxed IrBr4 is taken as the doublet in every method. In ωB97M-V, IrBr4⁺ at the neutral's structure is a mixture of spins (⟨S²⟩ is 0.22, against 0.00 for a pure singlet), and no energy is corrected for that.", "ωB97M-V": 9.19, "PBE0-D3(BJ)": 8.91, "r²SCAN-D4": 8.65, "B2GP-PLYP-D3(BJ)": 8.7, "CCSD(T)": 8.9}], "agreement": {"margin": 0.05, "all methods": {"on_each_member's_sign": {"agree": 5, "disagree": 0}, "on_each_pair's_order": {"agree": 10, "disagree": 0}}, "PBE0-D3(BJ) against ωB97M-V": {"on_each_member's_sign": {"agree": 5, "disagree": 0}, "on_each_pair's_order": {"agree": 10, "disagree": 0}, "mean_difference": -0.326, "mean_absolute_difference_as_percent_of_the_mean_size": 3.3, "mean_absolute_difference_in_changes_between_members_as_percent_of_their_mean_size": 7.8}, "r²SCAN-D4 against ωB97M-V": {"on_each_member's_sign": {"agree": 5, "disagree": 0}, "on_each_pair's_order": {"agree": 10, "disagree": 0}, "mean_difference": -0.572, "mean_absolute_difference_as_percent_of_the_mean_size": 5.8, "mean_absolute_difference_in_changes_between_members_as_percent_of_their_mean_size": 11.4}, "B2GP-PLYP-D3(BJ) against ωB97M-V": {"on_each_member's_sign": {"agree": 5, "disagree": 0}, "on_each_pair's_order": {"agree": 10, "disagree": 0}, "mean_difference": -0.38, "mean_absolute_difference_as_percent_of_the_mean_size": 3.8, "mean_absolute_difference_in_changes_between_members_as_percent_of_their_mean_size": 18.0}, "CCSD(T) against ωB97M-V": {"on_each_member's_sign": {"agree": 5, "disagree": 0}, "on_each_pair's_order": {"agree": 10, "disagree": 0}, "mean_difference": -0.208, "mean_absolute_difference_as_percent_of_the_mean_size": 2.1, "mean_absolute_difference_in_changes_between_members_as_percent_of_their_mean_size": 7.8}}}, {"quantity": "the adiabatic ionisation energy, in eV", "methods_and_checks": ["Single points in PySCF, in a triple-zeta basis with diffuse functions (quadruple zeta for CCSD(T)), on ωB97X-D3(BJ) structures, with a shared spin–orbit shift and, unless the value is vertical, zero-point energy. A member may never have been made. Each ion has the lowest form that any start reached. Other isomers weren't searched for, and may lie lower. The check that follows covers only the members that are marked as within it. On 23 measured adiabatic ionisation energies of transition metals' compounds (small oxides, carbonyls, Cp compounds and three monofluorides), ωB97M-V is off by a mean of 0.22 eV (2.9%), which passes the limit of 5% that was set beforehand, as do its trends."], "members": [{"member": "IrCl4", "ωB97M-V": 9.42, "PBE0-D3(BJ)": 9.33, "r²SCAN-D4": 9.23, "B2GP-PLYP-D3(BJ)": 9.13, "CCSD(T)": 9.37}, {"member": "IrCl3Br", "note": "The doublet of IrCl3Br lies too close to its quartet to be sure of its spin.", "ωB97M-V": 9.24, "PBE0-D3(BJ)": 9.13, "r²SCAN-D4": 9.03, "B2GP-PLYP-D3(BJ)": 8.9, "CCSD(T)": 9.15}, {"member": "IrCl2Br2", "note": "The methods disagree on the spin of IrCl2Br2: the quartet is lower in PBE0-D3(BJ) and r²SCAN-D4, by up to 0.22 eV. The relaxed IrCl2Br2 is taken as the doublet in every method.", "ωB97M-V": 9.17, "PBE0-D3(BJ)": 8.9, "r²SCAN-D4": 8.67, "B2GP-PLYP-D3(BJ)": 8.78, "CCSD(T)": 9.0}, {"member": "IrClBr3", "note": "The methods disagree on the spin of IrClBr3: the quartet is lower in PBE0-D3(BJ) and r²SCAN-D4, by up to 0.16 eV. The relaxed IrClBr3 is taken as the doublet in every method.", "ωB97M-V": 9.02, "PBE0-D3(BJ)": 8.75, "r²SCAN-D4": 8.53, "B2GP-PLYP-D3(BJ)": 8.61, "CCSD(T)": 8.84}, {"member": "IrBr4", "note": "The methods disagree on the spin of IrBr4: the quartet is lower in r²SCAN-D4, by up to 0.08 eV. The relaxed IrBr4 is taken as the doublet in every method.", "ωB97M-V": 8.9, "PBE0-D3(BJ)": 8.65, "r²SCAN-D4": 8.45, "B2GP-PLYP-D3(BJ)": 8.47, "CCSD(T)": 8.7}], "agreement": {"margin": 0.05, "all methods": {"on_each_member's_sign": {"agree": 5, "disagree": 0}, "on_each_pair's_order": {"agree": 10, "disagree": 0}}, "PBE0-D3(BJ) against ωB97M-V": {"on_each_member's_sign": {"agree": 5, "disagree": 0}, "on_each_pair's_order": {"agree": 10, "disagree": 0}, "mean_difference": -0.198, "mean_absolute_difference_as_percent_of_the_mean_size": 2.2, "mean_absolute_difference_in_changes_between_members_as_percent_of_their_mean_size": 41.3}, "r²SCAN-D4 against ωB97M-V": {"on_each_member's_sign": {"agree": 5, "disagree": 0}, "on_each_pair's_order": {"agree": 10, "disagree": 0}, "mean_difference": -0.368, "mean_absolute_difference_as_percent_of_the_mean_size": 4.0, "mean_absolute_difference_in_changes_between_members_as_percent_of_their_mean_size": 71.4}, "B2GP-PLYP-D3(BJ) against ωB97M-V": {"on_each_member's_sign": {"agree": 5, "disagree": 0}, "on_each_pair's_order": {"agree": 10, "disagree": 0}, "mean_difference": -0.372, "mean_absolute_difference_as_percent_of_the_mean_size": 4.1, "mean_absolute_difference_in_changes_between_members_as_percent_of_their_mean_size": 27.8}, "CCSD(T) against ωB97M-V": {"on_each_member's_sign": {"agree": 5, "disagree": 0}, "on_each_pair's_order": {"agree": 10, "disagree": 0}, "mean_difference": -0.138, "mean_absolute_difference_as_percent_of_the_mean_size": 1.5, "mean_absolute_difference_in_changes_between_members_as_percent_of_their_mean_size": 31.0}}}, {"quantity": "the adiabatic electron affinity, in eV", "methods_and_checks": ["Single points in PySCF, in a triple-zeta basis with diffuse functions (quadruple zeta for CCSD(T)), on ωB97X-D3(BJ) structures, with a shared spin–orbit shift and, unless the value is vertical, zero-point energy. A member may never have been made. Each ion has the lowest form that any start reached. Other isomers weren't searched for, and may lie lower. The check that follows covers only the members that are marked as within it. On 36 measured adiabatic electron affinities of transition metals' compounds (mostly oxides and carbonyls, with only two halides), ωB97M-V is off by a mean of 0.20 eV (9.8%), which passes the limit of 12% that was set beforehand, as do its trends."], "members": [{"member": "IrCl4", "ωB97M-V": 4.83, "PBE0-D3(BJ)": 4.41, "r²SCAN-D4": 4.14, "B2GP-PLYP-D3(BJ)": 4.48, "CCSD(T)": 4.65}, {"member": "IrCl3Br", "note": "The doublet of IrCl3Br lies too close to its quartet to be sure of its spin.", "ωB97M-V": 4.79, "PBE0-D3(BJ)": 4.38, "r²SCAN-D4": 4.13, "B2GP-PLYP-D3(BJ)": 4.44, "CCSD(T)": 4.63}, {"member": "IrCl2Br2", "note": "The methods disagree on the spin of IrCl2Br2: the quartet is lower in PBE0-D3(BJ) and r²SCAN-D4, by up to 0.22 eV. The relaxed IrCl2Br2 is taken as the doublet in every method. In r²SCAN-D4 the adiabatic affinity is above the vertical detachment energy, by up to 0.18 eV in electronic energy, which a method's own lowest structures and states couldn't give. These are single points on ωB97X-D3(BJ)'s, so at least one of the two values is poor there.", "ωB97M-V": 4.68, "PBE0-D3(BJ)": 4.4, "r²SCAN-D4": 4.28, "B2GP-PLYP-D3(BJ)": 4.3, "CCSD(T)": 4.56}, {"member": "IrClBr3", "note": "The methods disagree on the spin of IrClBr3: the quartet is lower in PBE0-D3(BJ) and r²SCAN-D4, by up to 0.16 eV. The relaxed IrClBr3 is taken as the doublet in every method. In r²SCAN-D4 the adiabatic affinity is above the vertical detachment energy, by up to 0.12 eV in electronic energy, which a method's own lowest structures and states couldn't give. These are single points on ωB97X-D3(BJ)'s, so at least one of the two values is poor there.", "ωB97M-V": 4.64, "PBE0-D3(BJ)": 4.35, "r²SCAN-D4": 4.21, "B2GP-PLYP-D3(BJ)": 4.22, "CCSD(T)": 4.51}, {"member": "IrBr4", "note": "The methods disagree on the spin of IrBr4: the quartet is lower in r²SCAN-D4, by up to 0.08 eV. The relaxed IrBr4 is taken as the doublet in every method.", "ωB97M-V": 4.58, "PBE0-D3(BJ)": 4.25, "r²SCAN-D4": 4.09, "B2GP-PLYP-D3(BJ)": 4.12, "CCSD(T)": 4.44}], "agreement": {"margin": 0.05, "all methods": {"on_each_member's_sign": {"agree": 5, "disagree": 0}, "on_each_pair's_order": {"agree": 2, "disagree": 4, "too_close_to_tell": 4}}, "PBE0-D3(BJ) against ωB97M-V": {"on_each_member's_sign": {"agree": 5, "disagree": 0}, "on_each_pair's_order": {"agree": 5, "disagree": 0, "too_close_to_tell": 5}, "mean_difference": -0.346, "mean_absolute_difference_as_percent_of_the_mean_size": 7.4, "mean_absolute_difference_in_changes_between_members_as_percent_of_their_mean_size": 61.5}, "r²SCAN-D4 against ωB97M-V": {"on_each_member's_sign": {"agree": 5, "disagree": 0}, "on_each_pair's_order": {"agree": 2, "disagree": 4, "too_close_to_tell": 4}, "mean_difference": -0.534, "mean_absolute_difference_as_percent_of_the_mean_size": 11.4, "mean_absolute_difference_in_changes_between_members_as_percent_of_their_mean_size": 124.6}, "B2GP-PLYP-D3(BJ) against ωB97M-V": {"on_each_member's_sign": {"agree": 5, "disagree": 0}, "on_each_pair's_order": {"agree": 8, "disagree": 0, "too_close_to_tell": 2}, "mean_difference": -0.392, "mean_absolute_difference_as_percent_of_the_mean_size": 8.3, "mean_absolute_difference_in_changes_between_members_as_percent_of_their_mean_size": 44.6}, "CCSD(T) against ωB97M-V": {"on_each_member's_sign": {"agree": 5, "disagree": 0}, "on_each_pair's_order": {"agree": 8, "disagree": 0, "too_close_to_tell": 2}, "mean_difference": -0.146, "mean_absolute_difference_as_percent_of_the_mean_size": 3.1, "mean_absolute_difference_in_changes_between_members_as_percent_of_their_mean_size": 23.1}}}, {"quantity": "the peak of the total cross section for ionisation by electrons, in Å²", "methods_and_checks": ["The binary-encounter-Bethe (BEB) model, on PySCF's Hartree–Fock orbitals with its threshold moved to DFT's ionisation energy, or on G₀W₀'s levels from ωB97X-D3(BJ). Both have core potentials beyond Ne. On 1 measured peak cross section of a transition metal's compound, BEB on Hartree–Fock's levels is off by 0.30 Å² (2.0%), but that is too few to judge."], "members": [{"member": "IrCl4", "BEB on Hartree–Fock's levels": 15.7, "BEB on G₀W₀'s levels": 19.3}, {"member": "IrCl3Br", "note": "The doublet of IrCl3Br lies too close to its quartet to be sure of its spin.", "BEB on Hartree–Fock's levels": 16.6, "BEB on G₀W₀'s levels": 20.2}, {"member": "IrCl2Br2", "note": "The methods disagree on the spin of IrCl2Br2: the quartet is lower in PBE0-D3(BJ) and r²SCAN-D4, by up to 0.22 eV. The relaxed IrCl2Br2 is taken as the doublet in every method.", "BEB on Hartree–Fock's levels": 17.9, "BEB on G₀W₀'s levels": 21.3}, {"member": "IrClBr3", "note": "The methods disagree on the spin of IrClBr3: the quartet is lower in PBE0-D3(BJ) and r²SCAN-D4, by up to 0.16 eV. The relaxed IrClBr3 is taken as the doublet in every method.", "BEB on Hartree–Fock's levels": 18.7, "BEB on G₀W₀'s levels": 22.3}, {"member": "IrBr4", "note": "The methods disagree on the spin of IrBr4: the quartet is lower in r²SCAN-D4, by up to 0.08 eV. The relaxed IrBr4 is taken as the doublet in every method.", "BEB on Hartree–Fock's levels": 19.3, "BEB on G₀W₀'s levels": 23.3}], "agreement": {"BEB on G₀W₀'s levels against BEB on Hartree–Fock's levels": {"on_each_member's_sign": {"agree": 5, "disagree": 0}, "on_each_pair's_order": {"agree": 10, "disagree": 0}, "mean_difference": 3.64, "mean_absolute_difference_as_percent_of_the_mean_size": 20.6, "mean_absolute_difference_in_changes_between_members_as_percent_of_their_mean_size": 12.9}}}, {"quantity": "the mean static electronic polarisability, in Å³", "methods_and_checks": ["ωB97M-V without its VV10 term, in PySCF, with all electrons in x2c-TZVPPall and diffuse functions. The polarisability is the electronic part alone, from the dipole in small static fields. The check that follows covers only the members that are marked as within it. On 16 measured polarisabilities (of hydrides, halides, three metallocenes and OsO4), ωB97M-V is off by a mean of 0.31 Å³ (3.6%), which passes the limit of 6% that was set beforehand, as do its trends."], "members": [{"member": "IrCl4", "ωB97M-V": 16.8}, {"member": "IrCl3Br", "note": "The doublet of IrCl3Br lies too close to its quartet to be sure of its spin.", "ωB97M-V": 18.0}, {"member": "IrCl2Br2", "note": "The methods disagree on the spin of IrCl2Br2: the quartet is lower in PBE0-D3(BJ) and r²SCAN-D4, by up to 0.22 eV. The relaxed IrCl2Br2 is taken as the doublet in every method.", "ωB97M-V": 18.1}, {"member": "IrClBr3", "note": "The methods disagree on the spin of IrClBr3: the quartet is lower in PBE0-D3(BJ) and r²SCAN-D4, by up to 0.16 eV. The relaxed IrClBr3 is taken as the doublet in every method.", "ωB97M-V": 19.5}, {"member": "IrBr4", "note": "The methods disagree on the spin of IrBr4: the quartet is lower in r²SCAN-D4, by up to 0.08 eV. The relaxed IrBr4 is taken as the doublet in every method.", "ωB97M-V": 20.9}]}]}